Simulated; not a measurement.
{"material": "amorphous SiO₂/largely crystalline HfO₂ with an oxide layer of 75% Zr and 25% Mg", "family": "dipole layers between amorphous silica and largely crystalline hafnia", "design": {"dopant": "Mg", "codopant": "Zr", "share": 75}, "added_cations_1e14_per_cm2": {"Mg": 1.81, "Zr": 5.44}, "method": "Learned potentials made this structure. NEP89 quenched the two films, and PET-MAD relaxed them, and then, with every mass set to 25 u, melted the middle of the stack at 5000 K, held it at 3200 K for 4.5 ps, cooled it to 1400 K in 9 ps and then to 100 K, and relaxed it. r²SCAN at 500 eV (PAW, Γ point, dipole correction) then relaxed it for up to 12 steps, towards 0.12 eV/Å. Atoms tagged 0 stayed where the potentials put them, and those tagged 2 moved as one body. The undoped stacks' and crystalline oxides' values were calculated beforehand in the DFT code, with the same PAW files. A threshold shift is the vacuum step of a blank, which is the same stack with a layer of HfO₂, less this stack's.", "check_against_measurements": "This method missed its check: for six elements, differences between mean shifts were 0.32 V off, where 0.25 was allowed and predicting no change gives 0.44. That supports a large change's direction, and not its size. The other quantities are unchecked. No measured shift was compared for Zr.", "limits": "There is no silicon channel, gate metal or fixed charge, and the layer was put at the interface by hand. The potentials have no explicit long-range electrostatics. PET-MAD's energies favour large dipoles more than r²SCAN's do, so it probably exaggerates differences between layers. The slab's free faces can set its gap. The melt's height is fixed by an assumed volume for each oxide, which the added thickness mostly repeats.", "note": "This is one small glass. Its step scatters from glass to glass by 0.6 to 1.2 V, depending on the layer, so only the mean of many is a prediction. A state's shares are as the DFT code divides it among the atoms, and another division would give other shares.", "zero_of_the_shifts": "The blank only adds HfO₂ to HfO₂, which should shift nothing, yet its vacuum step lies 0.26 ± 0.05 V from that of the stack with no layer, for an unknown cause. So the zero of these shifts is unsure by about that much, and those from the blank were mostly more negative than the measured ones. This layer's mean shift is negative from the blank and positive from the stack with no layer, so the calculation doesn't show which way it moves a threshold.", "threshold_shift_of_all_cells_V": {"mean": -0.092, "standard_error": 0.061, "cells": 128, "mean_from_the_stack_with_no_layer": 0.173}, "r2SCAN": {"vacuum_step_hafnia_less_silica_eV": -0.826, "slab_gap_eV": 3.902, "highest_filled_state_shares": {"Si": 0.0, "O": 0.94, "Hf": 0.02, "Zr": 0.03, "Mg": 0.0}, "lowest_empty_state_shares": {"Si": 0.0, "O": 0.37, "Hf": 0.14, "Zr": 0.48, "Mg": 0.0}, "threshold_shift_V": 0.429, "largest_force_left_eV_per_angstrom": 0.279, "dopants": {"Mg": {"effective_coordination_number": 4.19, "oxygen_bond_angstrom": 1.991, "share_of_its_oxygens_on_Si": 0.78, "share_of_its_oxygens_on_Hf": 0.44}, "Zr": {"effective_coordination_number": 6.01, "oxygen_bond_angstrom": 2.113, "share_of_its_oxygens_on_Si": 0.3, "share_of_its_oxygens_on_Hf": 0.74}}, "Si_O_Si_bridges": 41, "oxygens_on_one_Si": 14, "O_O_bonds": 0}, "structure_from_the_learned_potentials": {"cell_angstrom": [10.5, 10.5, 30.0], "elements": "Si O O Si Si Si Si O O Si Si O Si O O O O O O Si O O Si O O O O Si O Si O Si O O O O O O Si O O O Si O Si O Si Si O Si O Si Si O O Si O O O O O O O Si O Si O O O O O O O O O O Hf O O O O O O Hf Hf O Hf Hf Hf Hf O Hf O O Hf Hf Hf O O O O O O Hf Hf O O O O O O O Hf O O Hf O O O O O Hf O Hf O O O O O O O Hf O Hf O Hf Hf O O O Hf O Hf Hf O Zr O Zr O O O O O Zr Zr O O O O O O Mg Zr Mg O Zr", "tags": "1110011111001010100011011001101010001010101110000111001010011011011101011112112112111111121112112111212211211121221112212111221212211211211122111111111111111111111111", "positions_angstrom": [[6.872, 1.203, 12.678], [4.067, 3.76, 11.127], [4.134, 8.593, 12.594], [3.596, 3.694, 6.758], [5.059, 10.08, 8.578], [8.651, 4.659, 11.725], [1.628, 6.377, 12.794], [8.076, 1.051, 11.563], [0.45, 1.117, 16.533], [0.835, 9.379, 12.325], [6.963, 6.134, 8.346], [6.933, 4.547, 8.636], [8.882, 10.222, 11.069], [4.485, 0.013, 5.368], [5.191, 5.135, 13.006], [4.47, 0.942, 7.882], [1.658, 10.108, 11.129], [0.477, 1.61, 8.025], [4.698, 9.013, 7.43], [1.615, 8.083, 7.217], [2.817, 6.599, 13.904], [10.438, 5.908, 9.446], [4.222, 6.594, 6.711], [10.204, 4.161, 11.38], [7.712, 3.727, 10.852], [10.227, 4.294, 7.367], [6.672, 10.283, 8.745], [4.668, 9.847, 11.703], [3.747, 3.129, 13.796], [5.058, 1.201, 6.365], [10.485, 3.252, 14.891], [3.952, 9.093, 5.967], [9.828, 0.058, 9.806], [4.401, 7.62, 5.43], [2.312, 8.982, 6.008], [0.42, 6.954, 7.145], [3.798, 5.641, 16.855], [8.428, 6.353, 7.643], [4.144, 2.927, 9.726], [5.656, 6.439, 7.454], [9.802, 9.808, 12.328], [4.059, 3.789, 8.306], [2.391, 1.087, 11.316], [3.071, 1.699, 9.947], [7.088, 3.198, 9.477], [4.502, 2.638, 5.914], [7.608, 0.792, 7.846], [0.862, 3.185, 7.842], [8.03, 2.126, 8.717], [7.467, 7.409, 11.118], [1.309, 9.825, 13.822], [0.789, 4.856, 10.341], [9.959, 5.845, 7.884], [2.048, 3.235, 6.742], [8.066, 8.862, 10.768], [10.395, 0.1, 8.279], [6.757, 6.961, 9.719], [1.39, 3.783, 9.269], [3.802, 5.15, 6.11], [4.57, 9.675, 10.078], [3.671, 0.552, 12.217], [8.996, 0.065, 7.417], [8.815, 7.123, 14.589], [4.751, 3.621, 12.622], [0.916, 9.347, 8.018], [0.728, 2.687, 16.189], [5.697, 2.419, 9.711], [6.518, 7.489, 12.41], [6.688, 1.162, 6.53], [1.861, 5.51, 11.392], [2.917, 7.122, 7.626], [8.57, 6.24, 11.419], [3.538, 0.065, 20.439], [1.597, 3.562, 19.956], [5.326, 9.889, 18.666], [6.888, 0.28, 24.632], [9.369, 5.258, 14.72], [4.101, 0.529, 15.119], [8.818, 6.057, 22.992], [9.458, 2.453, 19.684], [5.833, 3.662, 15.679], [10.082, 4.016, 22.251], [6.338, 6.499, 15.561], [7.446, 0.721, 16.125], [0.036, 7.38, 18.404], [6.416, 1.676, 19.817], [4.236, 2.468, 15.64], [4.235, 7.11, 19.455], [0.294, 2.405, 21.204], [5.416, 5.857, 23.502], [9.206, 7.491, 20.815], [5.743, 2.32, 21.709], [3.087, 0.559, 17.842], [3.729, 9.448, 23.46], [7.537, 6.444, 19.6], [10.447, 5.974, 21.662], [7.755, 7.635, 22.286], [6.429, 9.377, 15.991], [0.417, 3.55, 17.553], [0.328, 9.524, 17.978], [6.8, 4.858, 24.476], [2.412, 9.244, 16.042], [0.52, 7.558, 22.756], [5.648, 9.899, 23.442], [2.151, 9.832, 19.126], [6.792, 8.267, 20.529], [7.562, 2.723, 22.542], [6.628, 5.982, 21.52], [4.16, 2.612, 20.478], [3.876, 7.719, 21.257], [2.14, 2.52, 22.377], [1.054, 8.194, 20.026], [2.892, 0.592, 22.204], [6.214, 7.927, 23.612], [4.295, 8.06, 15.348], [8.928, 3.874, 18.188], [3.57, 5.272, 19.664], [6.534, 0.312, 21.825], [4.774, 4.144, 22.478], [9.021, 10.152, 20.174], [3.662, 6.588, 24.004], [3.043, 4.111, 21.378], [1.496, 6.079, 17.868], [9.67, 0.728, 18.529], [8.697, 9.314, 22.903], [10.041, 0.848, 22.347], [3.225, 8.219, 18.13], [9.053, 2.444, 24.581], [8.524, 7.494, 18.016], [1.989, 5.683, 21.969], [4.609, 1.334, 23.028], [6.983, 10.142, 19.806], [7.081, 4.632, 18.642], [8.33, 0.972, 23.462], [8.588, 2.115, 17.206], [10.313, 9.351, 21.603], [8.454, 4.099, 23.677], [5.614, 1.248, 16.927], [0.92, 0.637, 20.094], [7.934, 10.368, 18.025], [2.612, 7.715, 22.76], [1.607, 9.647, 22.508], [4.638, 1.502, 18.822], [5.779, 5.113, 16.943], [1.025, 7.774, 12.262], [2.56, 7.166, 16.145], [5.966, 2.531, 12.522], [0.447, 9.671, 15.735], [8.934, 9.717, 15.707], [5.902, 6.826, 18.427], [6.068, 10.333, 12.31], [0.608, 5.436, 13.646], [1.457, 2.06, 12.096], [2.404, 4.273, 18.128], [5.103, 6.96, 13.695], [8.727, 5.034, 16.562], [0.45, 7.626, 16.279], [4.229, 3.25, 17.81], [2.32, 3.067, 16.183], [9.605, 5.509, 19.497], [7.384, 1.168, 14.207], [3.249, 9.706, 14.034], [4.499, 9.736, 16.684], [0.766, 3.443, 13.081], [8.413, 4.359, 13.28], [7.836, 7.904, 16.085]]}, "structure_after_r2SCAN": {"cell_angstrom": [10.5, 10.5, 30.0], "elements": "Si O O Si Si Si Si O O Si Si O Si O O O O O O Si O O Si O O O O Si O Si O Si O O O O O O Si O O O Si O Si O Si Si O Si O Si Si O O Si O O O O O O O Si O Si O O O O O O O O O O Hf O O O O O O Hf Hf O Hf Hf Hf Hf O Hf O O Hf Hf Hf O O O O O O Hf Hf O O O O O O O Hf O O Hf O O O O O Hf O Hf O O O O O O O Hf O Hf O Hf Hf O O O Hf O Hf Hf O Zr O Zr O O O O O Zr Zr O O O O O O Mg Zr Mg O Zr", "tags": "1110011111001010100011011001101010001010101110000111001010011011011101011112112112111111121112112111212211211121221112212111221212211211211122111111111111111111111111", "positions_angstrom": [[6.929, 1.207, 12.617], [4.06, 3.75, 11.09], [4.225, 8.596, 12.592], [3.596, 3.694, 6.758], [5.059, 10.08, 8.578], [8.731, 4.638, 11.686], [1.738, 6.374, 12.795], [8.093, 1.04, 11.475], [0.767, 1.059, 16.538], [0.857, 9.395, 12.314], [6.963, 6.134, 8.346], [6.933, 4.547, 8.636], [8.914, 10.21, 11.029], [4.485, 0.013, 5.368], [5.316, 5.111, 12.908], [4.47, 0.942, 7.882], [1.676, 10.072, 11.083], [0.477, 1.61, 8.025], [4.698, 9.013, 7.43], [1.615, 8.083, 7.217], [2.996, 6.574, 13.849], [10.475, 5.926, 9.43], [4.222, 6.594, 6.711], [10.262, 4.175, 11.362], [7.737, 3.712, 10.856], [10.227, 4.294, 7.367], [6.672, 10.283, 8.745], [4.736, 9.827, 11.666], [3.65, 3.211, 13.698], [5.058, 1.201, 6.365], [10.735, 3.108, 14.782], [3.952, 9.093, 5.967], [9.879, 0.081, 9.805], [4.401, 7.62, 5.43], [2.312, 8.982, 6.008], [0.42, 6.954, 7.145], [4.178, 5.6, 16.869], [8.428, 6.353, 7.643], [4.158, 2.908, 9.696], [5.656, 6.439, 7.454], [9.806, 9.75, 12.292], [4.059, 3.789, 8.306], [2.412, 1.052, 11.234], [3.101, 1.668, 9.88], [7.104, 3.204, 9.48], [4.502, 2.638, 5.914], [7.608, 0.792, 7.846], [0.862, 3.185, 7.842], [8.03, 2.126, 8.717], [7.558, 7.404, 11.058], [1.363, 9.99, 13.739], [0.814, 4.87, 10.339], [9.959, 5.845, 7.884], [2.048, 3.235, 6.742], [8.139, 8.846, 10.653], [10.395, 0.1, 8.279], [6.751, 6.953, 9.719], [1.39, 3.783, 9.269], [3.802, 5.15, 6.11], [4.584, 9.633, 10.061], [3.709, 0.532, 12.136], [8.996, 0.065, 7.417], [9.28, 6.913, 14.638], [4.771, 3.628, 12.567], [0.916, 9.347, 8.018], [0.954, 2.626, 16.126], [5.713, 2.418, 9.717], [6.677, 7.547, 12.392], [6.688, 1.162, 6.53], [1.921, 5.565, 11.349], [2.917, 7.122, 7.626], [8.63, 6.218, 11.353], [3.953, -0.062, 20.245], [1.98, 3.423, 19.785], [5.71, 9.802, 18.427], [7.337, 0.16, 24.448], [9.55, 4.97, 14.659], [4.399, 0.518, 14.932], [9.267, 5.936, 22.808], [9.827, 2.344, 19.553], [5.937, 3.686, 15.421], [10.531, 3.896, 22.067], [6.702, 6.463, 15.362], [7.76, 0.634, 15.963], [0.364, 7.288, 18.33], [6.813, 1.53, 19.619], [4.465, 2.416, 15.553], [4.431, 6.861, 19.097], [0.73, 2.29, 21.037], [5.865, 5.736, 23.318], [9.658, 7.366, 20.618], [6.187, 2.198, 21.517], [3.437, 0.452, 17.647], [4.178, 9.328, 23.276], [7.856, 6.316, 19.458], [10.892, 5.852, 21.501], [8.204, 7.514, 22.102], [6.737, 9.333, 15.757], [0.62, 3.652, 17.36], [0.682, 9.437, 17.869], [7.249, 4.738, 24.292], [2.743, 9.162, 15.696], [0.969, 7.437, 22.572], [6.097, 9.779, 23.258], [2.546, 9.739, 18.972], [7.236, 8.15, 20.384], [8.011, 2.603, 22.359], [7.062, 5.855, 21.398], [4.568, 2.443, 20.338], [4.18, 7.544, 20.918], [2.589, 2.399, 22.193], [1.456, 8.129, 19.877], [3.341, 0.471, 22.021], [6.663, 7.807, 23.428], [4.662, 7.858, 15.37], [9.167, 3.722, 18.134], [4.002, 4.999, 19.513], [6.982, 0.192, 21.641], [5.223, 4.023, 22.295], [9.39, 10.031, 20.023], [4.111, 6.468, 23.82], [3.492, 3.976, 21.23], [1.938, 6.065, 17.947], [10.01, 0.611, 18.405], [9.146, 9.194, 22.72], [10.49, 0.728, 22.163], [3.548, 8.214, 17.878], [9.502, 2.323, 24.398], [8.85, 7.326, 17.818], [2.438, 5.562, 21.786], [5.058, 1.214, 22.845], [7.344, 9.991, 19.604], [7.355, 4.492, 18.62], [8.779, 0.852, 23.279], [8.911, 1.976, 17.105], [10.75, 9.247, 21.427], [8.903, 3.979, 23.493], [5.952, 1.212, 16.73], [1.31, 0.547, 19.926], [8.313, 10.184, 17.832], [3.061, 7.595, 22.576], [2.056, 9.526, 22.324], [5.008, 1.372, 18.65], [6.309, 5.052, 16.715], [1.087, 7.788, 12.386], [2.892, 7.074, 16.053], [5.932, 2.483, 12.543], [0.758, 9.592, 15.698], [9.265, 9.642, 15.477], [6.224, 6.716, 18.299], [6.12, 10.334, 12.28], [0.849, 5.322, 13.661], [1.524, 2.066, 12.012], [2.74, 4.17, 18.001], [5.262, 6.941, 13.61], [8.569, 4.685, 16.395], [0.824, 7.55, 16.27], [4.48, 3.06, 17.642], [2.542, 3.006, 16.087], [9.908, 5.373, 19.305], [7.561, 1.198, 14.095], [3.301, 9.888, 13.864], [4.812, 9.657, 16.46], [1.603, 3.429, 13.257], [8.43, 4.37, 13.24], [8.182, 7.866, 15.914]]}, "run_times": ["melt and quench of 2 cells with the learned potential PET-MAD, 64 runs (166 atoms): 2,265 to 5,915 s each on 4 vCPUs (AMD EPYC, Intel Xeon).", "r²SCAN relaxation, 128 runs (166 atoms): 116 to 1,186 s each on 16 vCPUs (AMD EPYC, Intel Xeon).", "HSE06 single point, 4 runs (166 atoms): 663 to 795 s each on 16 vCPUs (AMD EPYC, Intel Xeon)."]}